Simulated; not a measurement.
{"formula": "Ca2MnVO6", "space_group": "P2_1/m", "property": "Bader charges", "method": {"name": "r²SCAN+U (U = 1.7 eV on Mn and 1 eV on V), with Bader's analysis of the density", "program": "our DFT code", "known_error": "In our tests on over 100 crystals, our DFT code's and VASP's mean charges of an element differed by 0.01 e in the median, and by about 0.3 e at most, in perchlorates, where our DFT code's match a calculation with all the electrons."}, "notes": ["Sites are numbered by element in the order of the structure's list, and are given only where an element's atoms differ by 0.05 e or more.", "A Bader charge is not an oxidation state: in a salt it's usually smaller, and in an alloy it also counts how the atoms share the space.", "Our own script averages the atoms' charges, and gives any maximum of the density on a bond between two like atoms of a non-metal or metalloid to those atoms.", "The remaining notes are on the crystal's structure and ground state.", "In our tests on oxides, the gap in r²SCAN with a U missed measured ones by 0.5 eV on average, and was about as often too wide as too narrow.", "r²SCAN+U can choose the wrong magnetic order, or give one to a crystal that really has none."], "values": {"mean_charges_e": {"Ca": 1.61, "Mn": 1.84, "V": 2.38, "O": -1.24}, "charges_of_unlike_sites_e": {"O1": -1.21, "O2": -1.28, "O3": -1.24, "O4": -1.24}, "mean_basin_volumes_Å3": {"Ca": 11.1, "Mn": 7.7, "V": 6.1, "O": 12.1}}, "structure": {"cell": {"a": 5.352, "b": 7.405, "c": 5.499, "beta": 93.03}, "sites": [["Ca", "2e", 0.0052, 0.25, 0.4448], ["Ca", "2e", 0.4903, 0.25, 0.9519], ["Mn", "2a", 0, 0, 0], ["V", "2d", 0.5, 0, 0.5], ["O", "2e", 0.5794, 0.25, 0.5197], ["O", "2e", 0.9226, 0.25, 0.0143], ["O", "4f", 0.2293, 0.0395, 0.6846], ["O", "4f", 0.2985, 0.041, 0.2118]], "relaxed_in": "r²SCAN+U (U = 1.7 eV on Mn and 1 eV on V)", "starting_structure": "a guess, made by putting other elements into a known structure and scaling its cell"}, "ground_state": {"method": "r²SCAN+U", "program": "our DFT code", "energy_above_hull_meV_per_atom": 65, "magnetic_order": "antiferromagnetic"}, "run_times": {"this_property": ["Our DFT code, r²SCAN+U single point with Bader charges (40 atoms, 96 k-points, spin-polarised): 1.7 min on 16 vCPUs (AMD EPYC)."]}}